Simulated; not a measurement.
{"formula": "Rb2(N3)I", "space_group": "P4/mbm", "property": "Seebeck coefficient against doping and temperature", "of": {"carriers": "holes"}, "method": {"name": "Boltzmann equation at a constant relaxation time, on HSE06's bands with spin–orbit coupling, as our own script fitted them to its levels and r²SCAN's", "program": "The DFT code and BoltzTraP2 26.3.1", "known_error": "In our only tests with gaps over 1 eV in r²SCAN, on three oxides and TiCoSb, whose gaps reach 2.2 eV, it fell short of all 14 measured coefficients, typically by a third."}, "notes": ["BoltzTraP2 interpolated the bands from 181 k-points that symmetry leaves distinct, and misses further points near the edges by about 1 meV.", "Each mass is that of one parabolic band with as many holes and the same conductivity or Seebeck coefficient.", "While one sign of carrier conducts, the coefficient depends on how the relaxation time changes with energy, and not on its length. The second set of values has scattering in proportion to the density of states, which in doped crystals missed measurements by more, nearly always falling short, and sometimes had the wrong sign.", "Doping only moves the Fermi level in the static crystal's bands, which is crude at 10²¹ per cm³. Phonon drag and polarons are left out, and whether the crystal can be so doped or so heated isn't calculated.", "The remaining notes are on the crystal's structure and ground state.", "r²SCAN makes azides too stable beside N₂. So an azide can seem stable though the real one would release energy by giving off N₂.", "The gap in r²SCAN+rVV10 is typically 20 to 30% too narrow, by our tests.", "With spin–orbit coupling a gap in r²SCAN+rVV10 is usually too narrow, so it needn't be nearer the real one than the gap without."], "caution": "Some of these results are doubtful; see the notes after them.", "structure": {"cell": {"a": 6.218, "c": 7.924}, "sites": [["Rb", "4e", 0, 0, 0.2631], ["N", "2c", 0, 0.5, 0.5], ["N", "4h", 0.1339, 0.6339, 0.5], ["I", "2d", 0, 0.5, 0]], "relaxed_in": "r²SCAN+rVV10", "starting_structure": "a calculated one from the Materials Project"}, "values": {"net_doping_per_cm3": [1e+18, 1e+19, 1e+20, 1e+21], "seebeck_coefficient_microvolt_per_K": {"300 K": [638, 441, 257, 139], "600 K": [759, 561, 365, 177], "900 K": [791, 592, 394, 195]}, "seebeck_coefficient_with_scattering_by_density_of_states_microvolt_per_K": {"300 K": [558, 360, 168, 88], "600 K": [693, 495, 303, 156], "900 K": [758, 560, 363, 181]}, "seebeck_coefficient_by_axis_microvolt_per_K": {"a": {"300 K": [638, 441, 257, 139], "600 K": [759, 561, 365, 177], "900 K": [791, 592, 394, 195]}, "c": {"300 K": [662, 466, 291, 112], "600 K": [762, 564, 366, 173], "900 K": [810, 612, 414, 221]}}, "conductivity_over_relaxation_time_1e18_per_ohm_m_s": {"300 K": [0.019, 0.19, 1.8, 16], "600 K": [0.017, 0.17, 1.7, 16], "900 K": [0.016, 0.16, 1.5, 15]}, "conductivity_over_relaxation_time_by_axis_1e18_per_ohm_m_s": {"a": {"300 K": [0.028, 0.28, 2.7, 25], "600 K": [0.025, 0.25, 2.5, 24], "900 K": [0.023, 0.23, 2.3, 22]}, "c": {"300 K": [0.00035, 0.0035, 0.035, 0.4], "600 K": [0.00035, 0.0035, 0.035, 0.34], "900 K": [0.00034, 0.0034, 0.034, 0.33]}}, "fermi_level_below_the_valence_band_top_eV": {"300 K": [-0.12, -0.06, 0.0, 0.09], "600 K": [-0.32, -0.2, -0.08, 0.07], "900 K": [-0.53, -0.35, -0.17, 0.03]}, "conductivity_mass_in_electron_masses": {"300 K": [1.5, 1.5, 1.6, 1.7], "600 K": [1.7, 1.7, 1.7, 1.7], "900 K": [1.8, 1.8, 1.8, 1.9]}, "seebeck_mass_in_electron_masses": {"300 K": [3.1, 3.1, 3.3, 5.5], "600 K": [3.9, 3.9, 4.0, 3.9], "900 K": [3.3, 3.3, 3.3, 3.1]}, "highest_power_factor_over_relaxation_time_1e10_W_per_m_K2_s": {"300 K": 32, "600 K": 51, "900 K": 57}, "doping_at_that_power_factor_per_cm3": {"300 K": 1e+21, "600 K": 1e+21, "900 K": 1e+21}, "seebeck_coefficient_at_that_power_factor_microvolt_per_K": {"300 K": 139, "600 K": 177, "900 K": 195}, "gap_of_these_bands_eV": 5.11}, "ground_state": {"method": "r²SCAN+rVV10", "program": "dft", "energy_above_hull_meV_per_atom": 0, "magnetic_order": "none"}, "notes_on_the_results": {"notes": ["The bands are r²SCAN's, corrected by a fit to HSE06's own levels at 48 k-points. Near the edges the fit misses a point that is left out of it by about 8 meV, on average.", "The bands have a gap of 5.11 eV, against a gap of 4.62 eV in r²SCAN with spin–orbit coupling.", "Within 0.3 eV of their top, the valence bands have maxima at Z (one valley) and at A (one valley, shared by 2 bands, 0.07 eV lower). Valleys with a barrier of under 15 meV between them count as one.", "The values without an axis are for grains of all orientations side by side. It can conduct under 5% as well along c as it does at best, so the coefficient there is of little use.", "The highest power factor is sought among the dopings of 10¹⁷ to 10²¹ per cm³ that give the coefficient the carriers' own sign, and leave the Fermi level within 0.5 eV of the gap. At 300, 600 and 900 K it is still rising at one of those limits."]}, "run_times": {"this_property": ["r²SCAN single point, 2 runs (12 atoms): 7 s (36 k-points) and 10 s (150 k-points) on 4 vCPUs (AMD EPYC).", "r²SCAN single point with band energies, 2 runs (12 atoms, 36 k-points): 10 s (bands at 21 k-points) and 13 s (bands at 43 k-points) on 4 vCPUs (AMD EPYC).", "r²SCAN+SOC single point with band energies, 5 runs (12 atoms, 36 k-points): from 8 s (bands at 6 k-points) to 31 s (bands at 95 k-points) on 16 vCPUs (AMD EPYC), summing to 84 s.", "Gaussian-process model of a hybrid's correction to the bands, 4 runs: 2 s each on 4 vCPUs (AMD EPYC), summing to 8 s.", "HSE06+SOC single point with band energies, 3 runs (12 atoms, 3×3×3 k-mesh, light settings): from 69 s (bands at 12 k-points) to 1.9 min (bands at 18 k-points) on 16 vCPUs (AMD EPYC), summing to 4.2 min.", "BoltzTraP2, band interpolation and Boltzmann transport (12 atoms, 16 bands, 181 irreducible k-points): 6 s on 4 vCPUs (AMD EPYC).", "BoltzTraP2, band interpolation and search for valleys (12 atoms, 16 bands, 181 irreducible k-points): 2 s on 4 vCPUs (AMD EPYC).", "Together these used 93 vCPU-minutes."]}}